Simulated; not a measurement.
{"formula": "SrGeIrO6", "space_group": "P-31c", "property": "magnetic ordering temperature, exchange couplings and magnons", "method": {"name": "r²SCAN linear response, with a classical Monte Carlo", "program": "The DFT code and UppASD 6.0.2", "known_error": "On insulators it came within a fifth of the measured ordering temperature for 10 of 16 in our first test, but within a quarter for only 3 of 11 in a second, where it gave 0.5 to 5 times the measured one."}, "notes": ["These values belong to the calculated collinear order, which may well not be the real one, and another order would have others.", "The spins are turned slightly, with all the electrons free to relax, and the energy is mapped on E = −Σ J e·e over pairs of unit vectors, so a positive J favours parallel spins.", "The response is on a k-mesh of 64 points, with 372 empty bands and a smearing of 0.05 eV.", "The model leaves out anisotropy, which can hold a collinear order against a small gain.", "The Curie–Weiss temperature is much rougher than an ordering temperature, and can have the wrong sign where couplings compete.", "A coupling's neighbours are the number of such pairs that an atom of its first site has, on average.", "With the same couplings, quantum spins S would have mean-field and Curie–Weiss temperatures (S + 1)/S times as large as these classical ones.", "The values leave out spin–orbit coupling.", "The remaining notes are on the crystal's structure and ground state.", "The magnetic orders were compared without spin–orbit coupling, which is strong on Ir, and can change which is lowest.", "r²SCAN can choose the wrong magnetic order, or give one to a crystal that really has none."], "caution": "Some of these results are doubtful; see the notes after them.", "values": {"neel_temperature_K": null, "mean_field_temperature_K": null, "curie_weiss_temperature_K": -292, "model_keeps_the_order": false, "magnon_bandwidth_meV": null, "mean_spins_with_what_they_induce_μB": {"Ir": 2.79}, "chief_couplings": [{"pair": "Ir–Ir", "distance_Å": 5.08, "neighbours": 2, "spins": "parallel", "J_meV": -14.8}, {"pair": "Ir–Ir", "distance_Å": 5.08, "neighbours": 4, "spins": "opposed", "J_meV": -10.9}, {"pair": "Ir–Ir", "distance_Å": 6.15, "neighbours": 2, "spins": "parallel", "J_meV": -0.33}, {"pair": "Ir–Ir", "distance_Å": 6.15, "neighbours": 2, "spins": "opposed", "J_meV": -0.15}, {"pair": "Ir–Ir", "distance_Å": 6.15, "neighbours": 2, "spins": "parallel", "J_meV": -0.04}, {"pair": "Ir–Ir", "distance_Å": 7.98, "neighbours": 6, "spins": "opposed", "J_meV": {"from": -0.26, "to": -0.19}}]}, "structure": {"cell": {"a": 5.082, "c": 10.805}, "sites": [["Sr", "2b", 0, 0, 0], ["Ge", "2c", "1/3", "2/3", 0.25], ["Ir", "2d", "2/3", "1/3", 0.25], ["O", "12i", 0.0042, 0.3779, 0.1524]], "relaxed_in": "r²SCAN", "starting_structure": "a calculated one from the Alexandria database"}, "ground_state": {"method": "r²SCAN", "program": "dft", "energy_above_hull_meV_per_atom": 4, "magnetic_order": "antiferromagnetic", "kind_of_order_is_decided_in_this_method": false}, "notes_on_the_results": {"notes": ["In this calculation it is an insulator. The moment on O (0.19 μB) counts as induced, and not as a spin.", "All of one atom's couplings add up to: Ir +17.1 meV. In such a sum each counts as positive where it favours this order. The model fades them out between 7 and 14 Å, and each sum is of the faded ones, though the chief couplings are given whole. Pairs that the crystal's symmetry relates have different couplings in this order, which no Heisenberg model on a rigid lattice would give. The couplings are therefore averaged, and then add up to: Ir +27.2 meV. In the model, parallel spins lie 51 meV per spin above this order, with the structure held.", "Cooled in UppASD, the model ends in a spiral or canted state, 3.8 meV per spin below this order. That gain is 21.8% of the cooled state's energy. In that state the Ir–Ir pairs at 5.08 Å that are parallel in this order have a mean cosine of −0.50, and the Ir–Ir pairs at 5.08 Å that are opposed in this order have a mean cosine of −0.50. That is for the averaged couplings. With those that were calculated, a small turn lowers this order's energy markedly, so a canted state or another order may lie lower.", "In a classical Monte Carlo (UppASD) the cooled state orders at 40 K, against 134 K in mean field. Since that state isn't the collinear order that was calculated, neither of its temperatures is given as a value. Couplings from small turns may not hold so far from the calculated order, so they suggest only that turning some spins would lower it. In two directions or three the order has next to no stiffness against a slow twist, since its couplings are weak there, or cancel. The Monte Carlo's figure then rests on what little holds the order together, and on the shape of the sample that was simulated, so it isn't given as a value. Whether and where the real crystal orders would also depend on quantum fluctuations and on the anisotropy, which is left out.", "The remaining notes are on the crystal's structure and ground state.", "The magnetic order is undecided, since the states that were compared may fill their orbitals differently.", "Without a U, the gap in r²SCAN of a compound with moments on an open d shell can be several times too narrow."]}, "run_times": {"this_property": ["r²SCAN single point (36 atoms, 36 k-points, spin-polarised, light settings): 15 s on 16 vCPUs (AMD EPYC).", "r²SCAN single point with exchange couplings (36 atoms, 64 k-points, spin-polarised): 19 min on 16 vCPUs (AMD EPYC).", "UppASD, classical Heisenberg Monte Carlo temperature scan with the model's ground state (4 spins and 220 couplings per cell, supercells of some thousands of spins): 1.9 min on 16 vCPUs (AMD EPYC).", "Together these used 5.7 vCPU-hours."]}}